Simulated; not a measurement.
{"formula": "HoFeO3", "space_group": "Pnma", "property": "relaxed structure and ground state", "method": {"name": "revPBE", "program": "our DFT code", "in_general": "The crystal is relaxed with density functional theory in our DFT code, a plane-wave PAW code, using revPBE, a GGA functional, with spin. DFT starts from a learned potential's guess (PET-MAD or PET-OMat) where that lies near the starting structure, and from the starting structure too where the guess goes far. A few collinear magnetic orders are tried wherever a moment survives, and the relaxation keeps the starting symmetry unless such an order lowers it. All this is at 0 K, for perfectly ordered crystals, without zero-point energy, spin–orbit coupling, a Hubbard U or long-range dispersion forces.", "caveats": ["Holding 4f in the core can leave false steps in formation energy against La and Lu, which keep it in the valence. We haven't measured them in revPBE. A frozen 4f shell overstates the lanthanides' contraction. In our r²SCAN tests against measured cells, insulators' volumes were typically 2% too large with Pr or Nd and 1 to 2% too small with Dy to Tm, against 0.5% too large with Y, La or Lu.", "Our PAW files hold the 4f electrons of Ho in the core, as those of a trivalent ion, so its 4f moments and levels are left out unless a method treats that shell by name."]}, "notes": ["Ho is calculated as trivalent, with its 4f electrons held in the core, so their moment and levels are left out. Its PAW file is pslibrary's, regenerated by Quantum ESPRESSO 7.5's atomic code with an added f projector that was set by agreement with VASP.", "Holding 4f in the core can leave false steps in formation energy against La and Lu, which keep it in the valence. We haven't measured them in revPBE. A frozen 4f shell overstates the lanthanides' contraction. In our r²SCAN tests against measured cells, insulators' volumes were typically 2% too large with Pr or Nd and 1 to 2% too small with Dy to Tm, against 0.5% too large with Y, La or Lu."], "structure": {"cell": {"a": 5.668, "b": 7.704, "c": 5.3}, "sites": [["Ho", "4c", 0.0728, 0.25, 0.4784], ["Fe", "4a", 0, 0, 0], ["O", "4c", 0.4568, 0.25, 0.6181], ["O", "8d", 0.1933, 0.5605, 0.6934]], "relaxed_in": "revPBE", "starting_structure": "a measured one from the Crystallography Open Database", "before_relaxation": {"space_group": "Pnma", "cell": {"a": 5.591, "b": 7.602, "c": 5.278}, "sites": [["Ho", "4c", 0.068, 0.25, 0.4822], ["Fe", "4a", 0, 0, 0], ["O", "4c", 0.4605, 0.25, 0.6091], ["O", "8d", 0.1948, 0.556, 0.6924]]}}, "values": {"volume_Å3_per_atom": 11.57, "density_g_per_cm3": 7.71, "formation_energy_eV_per_atom": -2.288, "band_gap_eV": 0.7, "least_direct_gap_eV": 0.7, "magnetic_order_without_4f_moments": "antiferromagnetic", "net_spin_moment_without_4f_moments_μB_per_formula_unit": 0.0, "largest_atomic_spin_moment_without_4f_moments_μB": 3.58}, "measured": ["Measured at an unlisted temperature: a = 5.591 Å, b = 7.602 Å and c = 5.278 Å (Marezio et al., Acta Crystallographica B 26, 2008, 1970; COD 2107086). The relaxed volume is 3.2% larger. In the measured cell, the relaxed fractional coordinates put every atom within 0.06 Å of its measured place."], "notes_on_the_results": {"notes": ["Relaxed HoFeO₃: space group Pnma, 20 atoms in the primitive cell, 11.57 Å³ per atom, 7.71 g/cm³", "Neighbours: Ho has 8 O at 2.24 to 2.74 Å [1 more O at 3.23 Å]. Fe has 6 O (2 at 2.01, 2 at 2.04 and 2 at 2.07 Å) [FeO₆ octahedron]. O1 has 2 Fe at 2.04 Å and 2 Ho at 2.24 and 2.30 Å. O2 has 2 Fe at 2.01 and 2.07 Å (143° apart) and 3 Ho (1 at 2.29, 1 at 2.48 and 1 at 2.74 Å). The shortest Ho–Fe distance is 3.10 Å, Ho–Ho 3.73 Å and Fe–Fe 3.85 Å.", "Formation energy: −2.288 eV per atom, from hcp Ho (space group P6_3/mmc), ferromagnetic bcc Fe (space group Im-3m) and O₂ molecules.", "Magnetism: antiferromagnetic, with no net moment. Spins are opposed in all of the Fe–Fe pairs at 3.85 Å and in all at 3.88 Å. The spins form alternating (110) layers, 2.3 Å apart. The pairs that O bridges at over 140° are Fe–O–Fe at 3.85 Å (142°) and 3.88 Å (143°), all opposed. The moments within atomic spheres, whose radii are about 0.4 of each atom's shortest bond and so grow with it, are Fe ±3.58 μB. Ho's 4f moment is left out, since its 4f electrons are held in the core.", "This is the lowest state found from 30 collinear starts. On one structure close to the final one, rougher runs with fewer k-points give the states these energies in meV per Fe, by the share of Fe–Fe pairs that are opposed: this order (all at 3.85 Å and all at 3.88 Å), −276; none at 3.85 Å and all at 3.88 Å, −188; half at 3.85 Å and half at 3.88 Å, −129; none at 3.85 Å and half at 3.88 Å, −93; parallel, 0. With each relaxed and with the full k-points, this state lies 234 meV per Fe below parallel spins. The list leaves out further states, from −80 up. In the list, the states at −93 and 0 are metals.", "Band gap (revPBE): 0.70 eV, direct, at the zone-boundary point k = (0, 0.5, 0.5). Here k is in the reciprocal axes of the conventional cell."]}, "run_times": {"this_calculation": ["The learned potential PET-OMat, first guess at the structure, which DFT may not use (20 atoms): 7 s on 4 vCPUs (AMD EPYC).", "Our DFT code, revPBE single point, 20 runs (20 atoms): from 10 s (90 k-points, spin-polarised, light settings) to 58 s (72 k-points, spin-polarised, light settings) on 4 vCPUs, summing to 8.9 min.", "Our DFT code, revPBE single point, 19 runs (spin-polarised): from 10 s (40 atoms, 48 k-points, light settings) to 39 s (20 atoms, 420 k-points) on 16 vCPUs, summing to 6.8 min.", "Our DFT code, revPBE relaxation, 5 runs (20 atoms, spin-polarised): from 42 s (90 k-points, 7 steps) to 3.2 min (180 k-points, 13 steps) on 16 vCPUs, summing to 10 min.", "Our DFT code, revPBE single point with band energies, 2 runs (20 atoms, 180 k-points, spin-polarised): 14 s (bands at 29 k-points) and 28 s (bands at 165 k-points) on 16 vCPUs (AMD EPYC).", "Together these used 5.3 vCPU-hours."]}}